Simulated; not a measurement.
{"series": "Ions by the loss of X from B(OMe)X2, in the gas", "what_changes": "the ligand X", "about": "These values are gathered from the members' own records, and the series may have further members that aren't given here. A pair of members is compared in the methods that have both. The methods disagree on it if two put it in opposite orders, each by more than any stated margin, and it's otherwise too close to tell if one is within that margin. Signs are counted likewise. A percentage is null where the mean size is within the margin. Agreement between methods doesn't show that they're right.", "quantities": [{"quantity": "the threshold at 0 K of dissociative attachment, with the electron on what is lost, in eV", "methods_and_checks": ["A threshold is the least energy that an electron has to bring for the parts at rest, with no barrier or resonance calculated, and a negative one means that the step gives out energy. Single points in PySCF, in a triple-zeta basis with diffuse functions (quadruple zeta for CCSD(T)), on ωB97X-D3(BJ) structures, with a shared spin–orbit shift and, unless the value is vertical, zero-point energy. A member may never have been made. Each ion has the lowest form that any start reached. Other isomers weren't searched for, and may lie lower. Thresholds of attachment aren't checked against measurements."], "members": [{"member": "e⁻ + BH2(OMe) → BH(OMe) + H⁻ (X = H)", "ωB97M-V": 3.71, "PBE0-D3(BJ)": 3.67, "r²SCAN-D4": 3.54, "B2GP-PLYP-D3(BJ)": 3.85, "CCSD(T)": 3.71}, {"member": "e⁻ + BMe2(OMe) → BMe(OMe) + CH3⁻ (X = Me)", "ωB97M-V": 4.39, "PBE0-D3(BJ)": 4.31, "r²SCAN-D4": 4.16, "B2GP-PLYP-D3(BJ)": 4.31, "CCSD(T)": 4.29}, {"member": "e⁻ + BCl2(OMe) → BCl(OMe) + Cl⁻ (X = Cl)", "ωB97M-V": 1.65, "PBE0-D3(BJ)": 1.55, "r²SCAN-D4": 1.45, "B2GP-PLYP-D3(BJ)": 1.56, "CCSD(T)": 1.61}], "agreement": {"margin": 0.05, "all methods": {"on_each_member's_sign": {"agree": 3, "disagree": 0}, "on_each_pair's_order": {"agree": 3, "disagree": 0}}, "PBE0-D3(BJ) against ωB97M-V": {"on_each_member's_sign": {"agree": 3, "disagree": 0}, "on_each_pair's_order": {"agree": 3, "disagree": 0}, "mean_difference": -0.0733, "mean_absolute_difference_as_percent_of_the_mean_size": 2.3, "mean_absolute_difference_in_changes_between_members_as_percent_of_their_mean_size": 2.2}, "r²SCAN-D4 against ωB97M-V": {"on_each_member's_sign": {"agree": 3, "disagree": 0}, "on_each_pair's_order": {"agree": 3, "disagree": 0}, "mean_difference": -0.2, "mean_absolute_difference_as_percent_of_the_mean_size": 6.2, "mean_absolute_difference_in_changes_between_members_as_percent_of_their_mean_size": 2.2}, "B2GP-PLYP-D3(BJ) against ωB97M-V": {"on_each_member's_sign": {"agree": 3, "disagree": 0}, "on_each_pair's_order": {"agree": 3, "disagree": 0}, "mean_difference": -0.01, "mean_absolute_difference_as_percent_of_the_mean_size": 3.2, "mean_absolute_difference_in_changes_between_members_as_percent_of_their_mean_size": 8.4}, "CCSD(T) against ωB97M-V": {"on_each_member's_sign": {"agree": 3, "disagree": 0}, "on_each_pair's_order": {"agree": 3, "disagree": 0}, "mean_difference": -0.0467, "mean_absolute_difference_as_percent_of_the_mean_size": 1.4, "mean_absolute_difference_in_changes_between_members_as_percent_of_their_mean_size": 3.6}}}, {"quantity": "the threshold at 0 K of dissociative ionisation, in eV", "methods_and_checks": ["A threshold is the least energy that an electron has to bring for the parts at rest, with no barrier or resonance calculated, and a negative one means that the step gives out energy. Single points in PySCF, in a triple-zeta basis with diffuse functions (quadruple zeta for CCSD(T)), on ωB97X-D3(BJ) structures, with a shared spin–orbit shift and, unless the value is vertical, zero-point energy. A member may never have been made. Each ion has the lowest form that any start reached. Other isomers weren't searched for, and may lie lower. The check that follows covers only the members that are marked as within it. On 16 measured thresholds of dissociative ionisation (of halomethanes, three hydrides and three carbonyls), ωB97M-V is off by a mean of 0.25 eV (2.1%), which passes the limit of 3% that was set beforehand, as do its trends."], "members": [{"member": "e⁻ + BH2(OMe) → BH(OMe)⁺ + H + 2 e⁻ (X = H)", "ωB97M-V": 10.69, "PBE0-D3(BJ)": 10.73, "r²SCAN-D4": 10.76, "B2GP-PLYP-D3(BJ)": 10.63, "CCSD(T)": 10.76}, {"member": "e⁻ + BMe2(OMe) → BMe(OMe)⁺ + CH3 + 2 e⁻ (X = Me)", "ωB97M-V": 10.01, "PBE0-D3(BJ)": 10.04, "r²SCAN-D4": 9.89, "B2GP-PLYP-D3(BJ)": 9.9, "CCSD(T)": 10.08}, {"member": "e⁻ + BCl2(OMe) → BCl(OMe)⁺ + Cl + 2 e⁻ (X = Cl)", "ωB97M-V": 11.68, "PBE0-D3(BJ)": 11.75, "r²SCAN-D4": 11.76, "B2GP-PLYP-D3(BJ)": 11.58, "CCSD(T)": 11.71}], "agreement": {"margin": 0.05, "all methods": {"on_each_member's_sign": {"agree": 3, "disagree": 0}, "on_each_pair's_order": {"agree": 3, "disagree": 0}}, "PBE0-D3(BJ) against ωB97M-V": {"on_each_member's_sign": {"agree": 3, "disagree": 0}, "on_each_pair's_order": {"agree": 3, "disagree": 0}, "mean_difference": 0.0467, "mean_absolute_difference_as_percent_of_the_mean_size": 0.4, "mean_absolute_difference_in_changes_between_members_as_percent_of_their_mean_size": 2.4}, "r²SCAN-D4 against ωB97M-V": {"on_each_member's_sign": {"agree": 3, "disagree": 0}, "on_each_pair's_order": {"agree": 3, "disagree": 0}, "mean_difference": 0.01, "mean_absolute_difference_as_percent_of_the_mean_size": 0.8, "mean_absolute_difference_in_changes_between_members_as_percent_of_their_mean_size": 12.0}, "B2GP-PLYP-D3(BJ) against ωB97M-V": {"on_each_member's_sign": {"agree": 3, "disagree": 0}, "on_each_pair's_order": {"agree": 3, "disagree": 0}, "mean_difference": -0.09, "mean_absolute_difference_as_percent_of_the_mean_size": 0.8, "mean_absolute_difference_in_changes_between_members_as_percent_of_their_mean_size": 3.0}, "CCSD(T) against ωB97M-V": {"on_each_member's_sign": {"agree": 3, "disagree": 0}, "on_each_pair's_order": {"agree": 3, "disagree": 0}, "mean_difference": 0.0567, "mean_absolute_difference_as_percent_of_the_mean_size": 0.5, "mean_absolute_difference_in_changes_between_members_as_percent_of_their_mean_size": 2.4}}}, {"quantity": "the threshold at 0 K of dissociative attachment, with the electron on what remains, in eV", "methods_and_checks": ["A threshold is the least energy that an electron has to bring for the parts at rest, with no barrier or resonance calculated, and a negative one means that the step gives out energy. Single points in PySCF, in a triple-zeta basis with diffuse functions (quadruple zeta for CCSD(T)), on ωB97X-D3(BJ) structures, with a shared spin–orbit shift and, unless the value is vertical, zero-point energy. A member may never have been made. Each ion has the lowest form that any start reached. Other isomers weren't searched for, and may lie lower. Thresholds of attachment aren't checked against measurements."], "members": [{"member": "e⁻ + BH2(OMe) → BH(OMe)⁻ + H (X = H)", "PBE0-D3(BJ)": 4.26}, {"member": "e⁻ + BMe2(OMe) → BMe(OMe)⁻ + CH3 (X = Me)"}, {"member": "e⁻ + BCl2(OMe) → BCl(OMe)⁻ + Cl (X = Cl)", "ωB97M-V": 4.23, "r²SCAN-D4": 4.33, "CCSD(T)": 4.15}]}]}